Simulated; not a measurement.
{"formula": "MgIr2Al2", "space_group": "P4/mbm", "property": "electric field gradients and quadrupole couplings", "method": {"name": "r²SCAN", "program": "dft", "known_error": "These runs use's own PAW data, which differ from the ground state's."}, "notes": ["The gradients are for atoms at rest. Vzz is the tensor's principal value of largest size. A coupling is the size of eQVzz/h, for the isotope's tabulated quadrupole moment Q (Stone, IAEA, INDC(NDS)-0833, 2021).", "Spin–orbit coupling is left out, which can move the gradients at and beside Ir. In our tests it moved some heavy elements' by next to nothing, and Bi's in Bi₂Se₃ by over half."], "caution": "Some of these results are doubtful; see the notes after them.", "values": {"sites": {"Mg": {"Vzz_1e21_V_per_m2": 0.72, "asymmetry": 0.0, "isotope": "25Mg", "quadrupole_coupling_size_MHz": 3.46, "highest_NQR_line_MHz": 1.04}, "Ir": {"Vzz_1e21_V_per_m2": -33.0, "asymmetry": 0.17, "Vzz_axis": "along c", "isotope": "191Ir", "quadrupole_coupling_size_MHz": 651, "highest_NQR_line_MHz": 327}, "Al": {"Vzz_1e21_V_per_m2": -1.6, "asymmetry": 0.29, "isotope": "27Al", "quadrupole_coupling_size_MHz": 5.69, "highest_NQR_line_MHz": 1.68}}}, "structure": {"cell": {"a": 7.229, "c": 2.851}, "sites": [["Mg", "2a", 0, 0, 0], ["Ir", "4h", 0.163, 0.663, 0.5], ["Al", "4g", 0.3674, 0.8674, 0]], "relaxed_in": "r²SCAN", "starting_structure": "a calculated one from the Alexandria database"}, "ground_state": {"method": "r²SCAN", "program": "dft", "energy_above_hull_meV_per_atom": 39, "magnetic_order": "none"}, "notes_on_the_results": {"notes": ["By Löwdin's projections in the DFT code, Ir's d orbitals hold 8.34 electrons, and dxy + dx²−y² − (dxz + dyz)/2 − dz² is +0.19, with z along the axis of Vzz. These counts move charge from anions to cations, so they compare only between sites with like neighbours, and to about 0.03 electron. A positive imbalance makes Vzz more positive, but uneven p orbitals, which aren't counted, often outweigh it.", "The gradient at Ir is less sure than the known error says.", "At Mg and Al, a coarser mesh of k-points may change the gradient by up to a quarter, or by 0.04 × 10²¹ V/m² where it is small."]}, "run_times": {"this_property": ["r²SCAN single point with electric field gradients (10 atoms, 2,560 k-points): 87 s on 4 vCPUs (Intel Xeon).", "r²SCAN single point with electric field gradients on a coarser k-mesh as a check (10 atoms, 1,274 k-points): 17 s on 4 vCPUs (Intel Xeon).", "r²SCAN single point (10 atoms, 576 k-points): 14 s on 4 vCPUs (AMD EPYC).", "Together these used 7.9 vCPU-minutes."]}}